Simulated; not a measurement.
{"formula": "Ba2InOsO6", "space_group": "Fm-3m", "property": "infrared spectrum", "method": {"name": "r²SCAN, from the harmonic vibrations at Γ and the Born charges, with those charges from Berry phases, and with the electronic permittivity in HSE06", "program": "dft", "known_error": "In our tests of r²SCAN on 200 measured infrared and Raman lines of 41 crystals, half of the frequencies were within 1.6% and nine in ten within 7%, soft ones worst, but no intensity was compared with a measurement; none of those tests was on a magnet."}, "notes": ["In our tests HSE06's electronic permittivity was 5% below the measured one in MnO, and 7 to 25% below PBEsol+U's in four oxides.", "By symmetry, the optical modes are A1g + Eg + 2T2g, seen in Raman spectra alone; 4T1u, seen in infrared spectra alone; and T1g + T2u, seen in neither.", "Only a few kinds of bond are examined in naming a mode's motion, so it may also stretch others.", "The magnetic order has less symmetry than the atoms, and the modes are averaged over its domains, so any splitting that it causes is left out.", "The lines are at their harmonic, transverse frequencies. Stability away from Γ wasn't calculated. Intensities are areas, averaged over directions and for a mole of the formula as it's written. A relative one has the largest as 100, and is null where symmetry forbids the line. Only the main shares of the kinetic energy are given.", "The values leave out spin–orbit coupling.", "The remaining notes are on the crystal's structure and ground state.", "The magnetic orders were compared without spin–orbit coupling, which is strong on Os, and can change which is lowest.", "r²SCAN can choose the wrong magnetic order, or give one to a crystal that really has none."], "caution": "The crystal's structure or ground state is in some doubt; see the notes after the results.", "values": {"infrared_active_lines": 4, "strongest_line_cm-1": 578, "its_intensity_km_per_mol": 5817, "total_intensity_km_per_mol": 10542, "highest_polar_longitudinal_frequency_cm-1": 728, "lines": [{"frequency_cm-1": 75, "symmetry": "T1g", "relative_intensity": null, "raman_active": false, "kinetic_energy": "O 100%"}, {"frequency_cm-1": 114, "symmetry": "T2g", "relative_intensity": null, "raman_active": true, "kinetic_energy": "Ba 100%"}, {"frequency_cm-1": 120, "symmetry": "T1u", "relative_intensity": 9, "raman_active": false, "kinetic_energy": "Ba 59%, Os 22%"}, {"frequency_cm-1": 210, "symmetry": "T1u", "relative_intensity": 32, "raman_active": false, "kinetic_energy": "In 68%, O 23%"}, {"frequency_cm-1": 247, "symmetry": "T2u", "relative_intensity": null, "raman_active": false, "kinetic_energy": "O 100%"}, {"frequency_cm-1": 292, "symmetry": "T1u", "relative_intensity": 39, "raman_active": false, "kinetic_energy": "O 58%, Os 37%"}, {"frequency_cm-1": 336, "symmetry": "T2g", "relative_intensity": null, "raman_active": true, "kinetic_energy": "O 100%"}, {"frequency_cm-1": 578, "symmetry": "T1u", "relative_intensity": 100, "raman_active": false, "kinetic_energy": "O 95%", "motion": "stretches Os–O"}, {"frequency_cm-1": 578, "symmetry": "Eg", "relative_intensity": null, "raman_active": true, "kinetic_energy": "O 100%", "motion": "stretches Os–O"}, {"frequency_cm-1": 792, "symmetry": "A1g", "relative_intensity": null, "raman_active": true, "kinetic_energy": "O 100%", "motion": "stretches Os–O"}]}, "structure": {"cell": {"a": 8.237}, "sites": [["Ba", "8c", 0.25, 0.25, 0.25], ["In", "4a", 0, 0, 0], ["Os", "4b", 0.5, 0.5, 0.5], ["O", "24e", 0.2608, 0, 0]], "relaxed_in": "r²SCAN", "starting_structure": "a calculated one from the Materials Cloud three-dimensional crystals database, as copied in the data set Massive Atomic Diversity"}, "ground_state": {"method": "r²SCAN", "program": "dft", "energy_above_hull_meV_per_atom": 0, "magnetic_order": "antiferromagnetic"}, "notes_on_the_results": {"notes": ["The Born charges, as means over directions and each element's atoms, are 2.77 for Ba, 4.62 for In, 5.60 for Os and −2.63 for O. A line's dipole needn't follow from the mean Born charges, since their principal values run from −4.35 to −1.76 for O. A flat surface's strongest phonon polariton, at which the permittivity is −1, lies at 700 cm⁻¹.", "The remaining notes are on the crystal's structure and ground state.", "Without a U, the gap in r²SCAN of a compound with moments on an open d shell can be several times too narrow."]}, "run_times": {"this_property": ["r²SCAN finite-difference Γ-point phonons with their ground state (20 atoms, 96 k-points, spin-polarised): 4.0 min on 16 vCPUs (Intel Xeon).", "r²SCAN single point with Berry-phase polarisation, 13 runs (20 atoms, 245 k-points, spin-polarised): 12 to 91 s each on 16 vCPUs (Intel Xeon), summing to 8.4 min.", "HSE06 single point (20 atoms, 36 k-points, spin-polarised): 45 s on 16 vCPUs (Intel Xeon).", "HSE06 DFPT permittivity and Born charges with their ground state (20 atoms, 36 k-points, further k-points of its own for the field's response, spin-polarised): 6.0 min on 32 vCPUs (Intel Xeon).", "Together these used 6.7 vCPU-hours."]}}